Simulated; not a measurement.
{"formula": "Sr3TeS2", "space_group": "Immm", "property": "doping limits", "method": {"name": "r²SCAN+rVV10 supercells of the charged native defects, at one k-point, corrected for their size, and set against HSE06's band edges", "program": "VASP 6.6.1, with our DFT code for the band edges and the permittivity, and pydefect 0.10.1 for the correction", "known_error": "Where two crystals' limits differed by 0.75 eV or more, the one with the lower value had reached the higher measured carrier density in 26 of 26 p-type pairs, mostly against three oxides, and 36 of 47 n-type ones, and in wide gaps the limits can be too hopeful by 0.7 eV or more."}, "notes": ["The limits are from vacancies of Sr, Te and S; interstitial Sr, Te and S; the antisites S on Sr, Te on Sr, Sr on S and Sr on Te. Net charges are in brackets, with any spin. With its electrons paired, each is taken at its usual charges, or, if it has none, at growing charges of both signs, up to one that is too great for it, and beyond 4 only as far as its ions' full charges lead. Unpaired electrons are tried where one of those states has a level for them. A listed state needn't be the defect's stable one anywhere in the gap, and at a high charge may include carriers that the host traps beside it. The supercell has 48 atoms, and its images lie 10.8 Å apart. There, at one mean-value k-point, away from Γ, VASP relaxed 81 defect structures with PBEsol, and then, with r²SCAN+rVV10, each defect's best at each charge that it held. A relaxation stops, often at its first step in the second functional, once it is predicted to gain under 4 meV more in the first or 8 meV in the second, and that gain is counted. One that runs out of steps may have up to 50 meV left. The size correction (after Kumagai and Oba) uses a static permittivity of 10.6 to 14.2 by axis.", "A limit is the Fermi level at which the first of these native defects costs nothing, and says nothing of whether a dopant dissolves or is shallow.", "The remaining notes are on the crystal's structure and ground state.", "The gap in r²SCAN+rVV10 is typically 20 to 30% too narrow, by our tests.", "With spin–orbit coupling a gap in r²SCAN+rVV10 is usually too narrow, so it needn't be nearer the real one than the gap without."], "caution": "Some of these results are doubtful; see the notes after them.", "structure": {"cell": {"a": 4.384, "b": 6.296, "c": 13.246}, "sites": [["Sr", "2a", 0, 0, 0], ["Sr", "4i", 0, 0, 0.3176], ["Te", "2d", 0.5, 0, 0.5], ["S", "4j", 0.5, 0, 0.165]], "relaxed_in": "r²SCAN+rVV10", "starting_structure": "a calculated one from the Alexandria database"}, "values": {"host_band_gap_eV": 2.65, "p_type_limit_above_valence_band_eV": -0.39, "n_type_limit_below_conduction_band_eV": -1.24, "growth_for_these_limits": "the best for each doping"}, "ground_state": {"method": "r²SCAN+rVV10", "program": "our DFT code", "energy_above_hull_meV_per_atom": 55, "magnetic_order": "none"}, "notes_on_the_results": {"notes": ["Aligned by the mean electrostatic potential, HSE06's valence-band top lies 0.30 eV below r²SCAN+rVV10's, and its conduction-band bottom 0.19 eV above r²SCAN+rVV10's, whose gap is 2.16 eV with the supercell's settings. These values leave out spin–orbit coupling, which narrows the ground state's gap by 0.10 eV. The chemical potentials are bounded by the crystal's competing phases, calculated in our DFT code with r²SCAN+rVV10 at 0 K. Any lower form of its own formula is ignored. These energies put the crystal 55 meV per atom above its competing phases of other formulas, so it is taken as level with them, which narrows the chemical potentials' range or fixes them. No growth is in equilibrium with so unstable a crystal. Its own atoms' chemical potentials are on average 0.06 eV higher than those that are used, and one element's may be many times that, which could shift a limit either way.", "p-type limit: −0.39 eV, counted from the valence-band top into the gap, and so inside the band. Only with the Fermi level there would the Te vacancy (2+) and Te on Sr (2+) cost nothing. In a gap this wide, the error in that edge leaves it open whether p-type doping is hindered. This is with chemical potentials, counted from the elements at 0 K, of −3.77 eV for Sr, −0.31 eV for Te and −1.20 eV for S, in equilibrium with solid SrS from the Materials Project and solid SrTe from the Materials Project.", "In that growth, with the Fermi level at the valence-band top, the formation energies, in the order in which the donors would pin it, are 0.77 eV for the Te vacancy (2+), 0.77 eV for Te on Sr (2+), 0.89 eV for the S vacancy (2+), 4.30 eV for Sr on S (4+), 4.87 eV for Sr on Te (4+), 2.74 eV for interstitial Sr (2+), 1.46 eV for Te on Sr (+, spin 1/2), 4.44 eV for Sr on S (3+, spin 1/2), 4.85 eV for Sr on Te (3+, spin 1/2), 1.76 eV for the Te vacancy (+, spin 1/2), 3.66 eV for S on Sr (2+), 1.91 eV for the S vacancy (+, spin 1/2), 5.76 eV for Sr on S (2+), 6.13 eV for Sr on Te (2+) and 3.94 eV for S on Sr (+, spin 1/2). Where a defect costs more at a greater charge, by these energies it never takes that charge with the Fermi level in the gap. Around the Te vacancy (2+), its 6 nearest Sr (at first 3.15 to 3.26 Å away) move about 0.1 Å outwards.", "n-type limit: −1.24 eV, counted from the conduction-band bottom into the gap, and so inside the band. Only with the Fermi level there would the Sr vacancy (2−) cost nothing. This is with chemical potentials, counted from the elements at 0 K, of 0.00 eV for Sr, −4.08 eV for Te and −4.98 eV for S, in equilibrium with elemental Sr, solid SrS from the Materials Project and solid SrTe from the Materials Project.", "In that growth, with the Fermi level at the conduction-band bottom, the formation energies, in the order in which the acceptors would pin it, are 2.48 eV for the Sr vacancy (2−), 8.05 eV for Te on Sr (4−), 8.11 eV for S on Sr (4−), 4.79 eV for Sr on Te (2−), 4.95 eV for interstitial S (2−), 7.61 eV for Te on Sr (3−, spin 1/2), 8.14 eV for S on Sr (3−, spin 1/2), 7.11 eV for interstitial Te (2−), 7.38 eV for Te on Sr (2−), 7.80 eV for S on Sr (2−), 4.46 eV for the Sr vacancy (−, spin 1/2), 5.74 eV for interstitial S (−, spin 1/2), 6.89 eV for interstitial Te (−, spin 1/2), 8.71 eV for Te on Sr (−, spin 1/2) and 9.80 eV for S on Sr (−, spin 1/2). Where a defect costs more at a greater charge, by these energies it never takes that charge with the Fermi level in the gap. Around the Sr vacancy (2−), its 4 nearest S (at first 2.98 to 3.16 Å away) move about 0.2 Å outwards, and its 2 nearest Te (at first 3.26 Å away) move about 0.05 Å inwards.", "HSE06 often falls short in a gap this wide. DD-RSH-CAM, a hybrid whose exact exchange follows the crystal's screening in r²SCAN, puts the band edges 3.3 eV apart, by our DFT code and without spin–orbit coupling. With its edges in place of HSE06's, the same defects would give a p-type limit of −0.06 eV and an n-type limit of −0.95 eV. In our tests on four oxides and nitrides, published n-type limits lay within about 0.2 eV of DD-RSH-CAM's, and three p-type ones between the two hybrids'.", "S on Sr (4+), S on Sr (3+), Te on Sr (4+) and Te on Sr (3+) are left out, since each doesn't hold that charge here, and takes electrons from the valence band or from distant atoms. The S vacancy (2−), the S vacancy (−), the Te vacancy (2−), the Te vacancy (−), Sr on S (2−), Sr on S (−), Sr on Te (4−), Sr on Te (−) and Sr on Te (3−) are left out, since each doesn't hold that charge here, and gives electrons to the conduction band or to distant atoms. Whether a defect holds a charge was tested only in PBEsol or r²SCAN, so a state that is left out might be held with the Fermi level between r²SCAN's band edge and HSE06's. Both limits lie beyond r²SCAN's own band edges, so such a state could pin the Fermi level sooner. A hole or an electron in a wide orbital that is made of a band's own states is taken to move with that band's edge from r²SCAN to HSE06. The formation energies above include that change, which is 0.75 eV for Sr on Te (2−). Far inside a band, a charge state that wasn't calculated can form first. So may one that the defect doesn't hold at the band's edge. Such a limit can therefore be too hopeful, by up to about 1 eV."]}, "run_times": {"this_property": ["Our DFT code, r²SCAN single point, 2 runs (6 atoms): 6 s (48 k-points) and 10 s (192 k-points) on 4 vCPUs (AMD EPYC).", "Our DFT code, r²SCAN single point with band energies, 3 runs (6 atoms): from 8 s (48 k-points, bands at 24 k-points) to 13 s (48 k-points, bands at 78 k-points) on 4 vCPUs, summing to 31 s.", "Our DFT code, HSE06 single point with band energies (6 atoms, 48 k-points, bands at 2 k-points): 45 s on 16 vCPUs (Intel Xeon).", "Our DFT code, r²SCAN DFPT Γ-point phonons, permittivity and Born charges with their ground state (6 atoms, 72 k-points, further k-points of its own for the field's response): 37 s on 16 vCPUs (Intel Xeon).", "pydefect, finite-size charge corrections, 111 runs: 1 to 3 s each on 4 vCPUs, summing to 4.0 min.", "Our DFT code, r²SCAN DFPT permittivity and Born charges with their ground state (6 atoms, 72 k-points, further k-points of its own for the field's response): 85 s on 4 vCPUs (Intel Xeon).", "Our DFT code, RPA@r²SCAN dielectric matrix at one q-point with its ground state (6 atoms, 4 k-points, 763 empty bands, 150 eV screening cutoff): 16 s on 16 vCPUs (Intel Xeon).", "Our DFT code, DD-RSH-CAM single point (6 atoms, 48 k-points): 31 s on 16 vCPUs (Intel Xeon).", "Our DFT code, DD-RSH-CAM's screened stand-in single point with band energies (6 atoms, 48 k-points, bands at 2 k-points): 60 s on 16 vCPUs (Intel Xeon).", "Its runs, timed or not, include those on the perfect crystal, and any on an element, but not those behind its hull of competing phases."]}}